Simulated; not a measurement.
{"formula": "BaMgZnSn2", "space_group": "I-4m2", "property": "optical response and colour of a metal", "method": {"name": "r²SCAN", "program": "dft", "known_error": "In our tests on 21 metals, its reflectance near 633 nm missed the measured one by 4 percentage points in the median, but by 19 to 28 in copper, TiN and AuAl₂, and in an earlier test by 38 in VN."}, "notes": ["The spectrum is that of independent particles, without local fields or spin–orbit coupling. The free electrons' damping isn't calculated, but taken as 0.1 eV. The transitions between bands are smeared by 0.1 eV, and their lifetimes, which would smooth peaks and dips, are left out.", "A reflectance is a flat surface's at normal incidence, and the colour is that of its mirror reflection in daylight. They and ε are means over polarisations. The film is free-standing and has that mean ε, and the sunlight is AM1.5G. The sphere is far smaller than the wavelength, and a value for a range is a mean over photon energy. The dip is the lowest clear local minimum from 390 to 750 nm, and its place is only rough.", "The lowest plasmon is taken as the first energy at which ε₁ rises through zero with an ε₂ under 2, or under 5 if that zero is sharp. The strongest peak of energy loss can lie far higher. Over 8 eV ε₁ often grazes zero, so the plasmon can be many eV wide, and another zero could have counted. Its energy hasn't been tested against measurement."], "structure": {"cell": {"a": 4.83, "c": 11.871}, "sites": [["Ba", "2a", 0, 0, 0], ["Mg", "2c", 0, 0.5, 0.25], ["Zn", "2d", 0, 0.5, 0.75], ["Sn", "4e", 0, 0, 0.3776]], "relaxed_in": "r²SCAN", "starting_structure": "a calculated one from the Alexandria database"}, "values": {"unscreened_plasma_energy_of_free_electrons_eV": 2.27, "least_unscreened_plasma_energy_over_polarisations_eV": 2.0, "polarisation_of_plasmon_and_onset": "across c", "lowest_plasmon_eV": 11.45, "interband_onset_eV": null, "reflectance_percent": {"450 nm": 52, "550 nm": 56, "633 nm": 52, "650 nm": 51}, "permittivity_at_633_nm": {"ε1": 11, "ε2": 23}, "dip_in_reflectance": {"wavelength_nm": 440, "reflectance_percent": 52}, "interband_ε2": {"0.5 eV": 23, "0.75 eV": 12, "1 eV": 15, "1.25 eV": 24, "1.5 eV": 22, "2 eV": 24, "3 eV": 17, "5 eV": 5.5}, "colour_CIELAB": {"L*": 79, "a*": -4, "b*": 2, "C*": 5}, "sunlight_absorbed_by_an_opaque_piece_percent": 49, "daylight_through_a_10_nm_film_percent": 17, "width_of_hyperbolic_range_eV": 0.0, "absorption_of_a_small_sphere_in_water_um2_per_um3": {"400 to 700 nm": 12, "700 to 1350 nm": 3.9}, "mean_interband_ε2_from_800_to_2500_nm": 18}, "ground_state": {"method": "r²SCAN", "program": "dft", "energy_above_hull_meV_per_atom": 46, "magnetic_order": "none"}, "notes_on_the_results": {"notes": ["The free electrons' plasma energy is 2.27 eV (2.4 across c and 2.0 along c). The plasmon is given for light polarised across c, where the crystal conducts best. That polarisation's ε₁ first rises through zero at 0.68 eV, but with an ε₂ of 14 that is too damped to count as a plasmon. The lowest zero that is sharp, or has little loss, is the plasmon at 11.45 eV.", "Up to 8 eV, the mean ε₂ of the transitions between bands has a local peak of 27 at 2.2 eV. For light polarised across c, the ε₂ of the transitions between bands is already over 1 at 0.3 eV, the lowest energy that is looked at, so no onset is given. A clear window, in which it stays under 1 just above the plasmon, is looked for only where the plasmon lies under 5 eV.", "At 633 nm, depending on the polarisation, it reflects 49% across c and 58% along c, a contrast of 10 points by the unrounded values.", "The absorption of a small sphere of it in water has no strong, clear peak between 0.5 and 5 eV, but rises to 93 μm² per μm³ by 5 eV. The sphere's plasmon needs ε₁ near −3.5 and a small ε₂.", "From 0.40 eV to 0.67 eV, ε₁ is negative for one polarisation and positive for another, and that is the widest of several such stretches. But to count as hyperbolic it has to be larger in size than ε₂ in both, and no such range is 0.05 eV wide. Within that stretch it comes nearest at 0.52 eV, where ε is −17 + 27i across c and 11 + 17i along c.", "The remaining notes are on the crystal's structure and ground state.", "The crystal lies 46 meV per atom above another structure of this formula, one from our own calculations in space group P4/nmm."]}, "run_times": {"this_property": ["r²SCAN single point with independent-particle optics (5 atoms, 512 k-points, 75 bands, k·p interpolation between the k-points): 53 s on 4 vCPUs (AMD EPYC)."]}}